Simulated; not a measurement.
{"formula": "V2CrRu", "space_group": "P4/mmm", "property": "magnetic ground state among collinear orders", "method": {"name": "r²SCAN", "program": "dft", "known_error": "On metals of V to Ni other than oxides and halides in our tests, it told rightly whether a magnet has a net moment or is an antiferromagnet in 82 of 96, made strong magnets' net moments 14% too large on average, and gave moments to 13 of 22 that have no magnetic order. Its competing phases and elements may have used any of our builds. Put on one zero, their energies agreed within 0.13 meV per atom in nine of ten, but about one magnetic run in fifty ended in another state."}, "notes": ["The moments are spins alone, and a site's is that within a sphere whose radius is about 0.4 of its atom's shortest bond.", "The polarisation is averaged over about 0.1 eV.", "Moments that are too large can reverse the polarisation's sign, as they do in iron.", "r²SCAN puts the magnetic metals Cr, Fe and Co too low in energy beside many of their compounds, so one that has been made can seem unstable, most of all where that element is among its competing phases.", "In our tests r²SCAN made most magnetic metals' net moments too large, a few by over half. A weak moment can be several times too large, and even a large one may not be real."], "caution": "Some of these results are doubtful; see the notes after them.", "structure": {"cell": {"a": 2.95, "c": 5.934}, "sites": [["V", "2g", 0, 0, 0.2414], ["Cr", "1c", 0.5, 0.5, 0], ["Ru", "1d", 0.5, 0.5, 0.5]], "relaxed_in": "r²SCAN", "starting_structure": "a calculated one from the Open Quantum Materials Database"}, "values": {"magnetic_order": "ferrimagnetic", "kind_of_order_is_decided_in_this_method": true, "net_moment_μB_per_formula_unit": 0.02, "magnetisation_T": 0.004, "site_moments_μB": {"V": 0.77, "Cr": -1.32, "Ru": -0.32}, "spin_polarisation_at_fermi_level_percent": 64, "list_of_orders": [{"order": "the ground state's order (spins opposed in all of the Cr–V pairs at 2.51 Å)", "energy_meV_per_magnetic_atom": -4.2}, {"order": "no moments", "energy_meV_per_magnetic_atom": 0}]}, "ground_state": {"method": "r²SCAN", "program": "dft", "energy_above_hull_meV_per_atom": 19}, "notes_on_the_results": {"notes": ["By their coarse meshes of k-points, the list's energies can be several meV off.", "Spins are opposed in all of the Cr–V pairs at 2.53 Å and in none of the V–V pairs at 2.87 Å.", "This is the lowest state found from 21 collinear starts. The list's distances and energies, per V or Cr atom, are from rougher runs with fewer k-points, on the structure relaxed from parallel spins. With the two compared states relaxed and with the full k-points, this state lies 7.0 meV per V or Cr atom below the state without moments."]}}